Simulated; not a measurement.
{"formula": "Dy2ZnS4", "space_group": "Pnma", "property": "Bader charges", "method": {"name": "r²SCAN, with Bader's analysis of the density", "program": "our DFT code", "known_error": "In our tests on ten compounds of lanthanides with 4f in the core, our DFT code's charge on the lanthanide was 0.03 to 0.08 e higher than VASP's, and no other element's differed by more."}, "notes": ["A Bader charge is not an oxidation state: in a salt it's usually smaller, and in an alloy it also counts how the atoms share the space.", "Our own script averages the atoms' charges, and gives any maximum of the density on a bond between two like atoms of a non-metal or metalloid to those atoms.", "The remaining notes are on the crystal's structure and ground state.", "Dy is calculated as trivalent, with its 4f electrons held in the core, so their moment and levels are left out. Its PAW file is pslibrary's, regenerated with an added f projector that was set by agreement with VASP.", "The gap in r²SCAN is usually too narrow, but the 4f levels that are left out, above all Pr's and Tb's, can really lie inside a wide gap, and make the real one narrower still."], "caution": "The crystal's structure or ground state is in some doubt; see the notes after the results.", "values": {"mean_charges_e": {"Dy": 2.01, "Zn": 0.95, "S": -1.24}, "mean_basin_volumes_Å3": {"Dy": 15.8, "Zn": 13.4, "S": 30.6}}, "structure": {"cell": {"a": 13.49, "b": 7.879, "c": 6.301}, "sites": [["Dy", "4a", 0, 0, 0], ["Dy", "4c", 0.2336, 0.25, 0.4939], ["Zn", "4c", 0.4081, 0.25, 0.911], ["S", "4c", 0.069, 0.25, 0.7419], ["S", "4c", 0.4098, 0.25, 0.2731], ["S", "8d", 0.1681, 0.5154, 0.2454]], "relaxed_in": "r²SCAN", "starting_structure": "a calculated one from the Materials Project"}, "ground_state": {"method": "r²SCAN", "program": "our DFT code", "energy_above_hull_meV_per_atom": 19, "magnetic_order_without_4f_moments": "none"}, "notes_on_the_results": {"notes": ["The remaining notes are on the crystal's structure and ground state.", "Learned potentials relaxed some other structures of this formula and put them higher, and DFT didn't calculate them, so one may still be lower."]}, "run_times": {"this_property": ["Our DFT code, r²SCAN single point with Bader charges (28 atoms, 72 k-points): 20 s on 16 vCPUs (AMD EPYC)."]}}